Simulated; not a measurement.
{"formula": "SrCaMgAsP", "space_group": "Cmc2_1", "property": "lattice thermal conductivity", "of": {"temperature_K": 300}, "method": {"name": "the phonons' Boltzmann equation with three-phonon, four-phonon and isotope scattering, and wave-like tunnelling between branches, on forces from r²SCAN+rVV10", "program": "The DFT code, phono3py 4.13 and FourPhonon 1.3, with our own scripts for the force constants", "known_error": "In our test of r²SCAN near 300 K on 44 crystals that are bonded in three dimensions, it lay typically 13% above single crystals' measured values and 50% above polycrystals', and one in ten was off by a factor of 2."}, "notes": ["The crystal is taken as perfectly ordered, and any mixing of its elements on one kind of site, as in a solid solution, would usually lower the conductivity, and greatly if their masses differ widely.", "The conductivity is a mean over directions, for the perfect lattice as it is at 0 K, whether or not that survives to this temperature.", "The force constants were fitted to the forces in 142 randomly displaced supercells, with Born charges found by perturbation theory with r²SCAN.", "The strongest bonds set the cubic forces' share, which says little of a loosely held atom.", "The carriers' medians are weighted by the heat that each mode carries, and that of the free path needn't be the product of the other two. These medians follow whichever modes still carry the heat, so more scattering can raise them.", "Branches are counted from the lowest at each wavevector.", "The phonons' mesh has 810 wavevectors, and a listed mode's share of the heat is that of all its equivalent wavevectors together. The modes nearest Γ also stand for the longer waves that the mesh misses, so their shares, and those of the lowest frequencies, depend on the mesh.", "Tunnelling between branches is in the conductivity, and is left out of the shares of the heat and of the medians.", "Wavevectors q are in the reciprocal axes of the conventional cell. After ≡ comes the shortest equivalent one.", "The remaining notes are on the crystal's structure and ground state.", "The gap in r²SCAN+rVV10 is typically 20 to 30% too narrow, by our tests."], "structure": {"cell": {"a": 4.328, "b": 16.911, "c": 6.91}, "sites": [["Sr", "4a", 0, 0.1967, 0], ["Ca", "4a", 0, 0.0266, 0.2957], ["Mg", "4a", 0, 0.4052, 0.1354], ["As", "4a", 0, 0.1697, 0.5337], ["P", "4a", 0, 0.4443, 0.5052]], "relaxed_in": "r²SCAN+rVV10", "starting_structure": "a calculated one from the Open Quantum Materials Database"}, "values": {"conductivity_W_per_m_K": 3.0, "conductivity_by_axis_W_per_m_K": {"a": 3.7, "b": 2.4, "c": 2.8}, "isotopically_pure_conductivity_W_per_m_K": 3.0, "conductivity_in_100_nm_grains_W_per_m_K": 2.0, "conductivity_by_axis_within_one_100_nm_grain_W_per_m_K": {"a": 2.6, "b": 1.4, "c": 2.0}, "frequency_below_which_heat_is_carried_in_100_nm_grains_cm-1": {"50%": 66, "90%": 180}, "percent_of_heat_by_the_lowest_three_branches_in_100_nm_grains": 61, "lattice_thermal_diffusivity_mm2_per_s": 2.0, "isochoric_heat_capacity_MJ_per_m3_K": 1.52, "heat_carriers": {"median_free_path_nm": 37, "median_speed_km_per_s": 2.7, "median_lifetime_ps": 11, "percent_of_heat_capacity_that_carries_half_the_heat": 0.72}, "frequency_below_which_heat_is_carried_cm-1": {"50%": 49, "90%": 145}, "percent_of_heat_by_frequency_cm-1": {"0 to 25": 15, "25 to 50": 36, "50 to 75": 19, "75 to 100": 12, "100 to 125": 5, "125 to 150": 4, "150 to 175": 2, "175 to 200": 2, "200 to 225": 2, "over 225": 4}, "percent_of_heat_by_branch": {"1": 21, "2": 24, "3": 28, "4": 4, "5": 3, "6": 2, "7 to 30": 18}, "modes_that_carry_the_most_heat": [{"branch": 3, "at": "q = (1/15, 0, 0)", "equivalent_wavevectors": 2, "frequency_cm-1": 30, "speed_km_per_s": 5.6, "lifetime_ps": 48, "percent_of_heat": 3.4}, {"branch": 3, "at": "q = (0, 1/3, 1/9)", "equivalent_wavevectors": 4, "frequency_cm-1": 43, "speed_km_per_s": 4.9, "lifetime_ps": 27, "percent_of_heat": 3.0}, {"branch": 2, "at": "q = (1/15, 1/3, 1/9)", "equivalent_wavevectors": 8, "frequency_cm-1": 31, "speed_km_per_s": 3.1, "lifetime_ps": 34, "percent_of_heat": 2.7}, {"branch": 3, "at": "q = (1/15, 0, 1/9)", "equivalent_wavevectors": 4, "frequency_cm-1": 39, "speed_km_per_s": 5.1, "lifetime_ps": 24, "percent_of_heat": 2.5}, {"branch": 3, "at": "q = (1/15, 1/3, 1/9)", "equivalent_wavevectors": 8, "frequency_cm-1": 53, "speed_km_per_s": 5.0, "lifetime_ps": 11, "percent_of_heat": 2.1}, {"branch": 2, "at": "q = (1/15, 1/3, 0)", "equivalent_wavevectors": 4, "frequency_cm-1": 26, "speed_km_per_s": 3.1, "lifetime_ps": 48, "percent_of_heat": 2.1}, {"branch": 3, "at": "q = (0, 0, 1/9)", "equivalent_wavevectors": 2, "frequency_cm-1": 23, "speed_km_per_s": 4.0, "lifetime_ps": 56, "percent_of_heat": 2.1}, {"branch": 3, "at": "q = (0, 1/3, 0)", "equivalent_wavevectors": 2, "frequency_cm-1": 34, "speed_km_per_s": 5.1, "lifetime_ps": 26, "percent_of_heat": 2.1}], "heat_capacity_weighted_anharmonic_linewidth_percent_of_frequency": 1.5, "cubic_forces_at_classical_thermal_displacements_percent_of_harmonic": 17, "four_phonon_percent_of_heat_carrying_phonons_scattering": 9, "tunnelling_percent_of_conductivity": 4}, "ground_state": {"method": "r²SCAN+rVV10", "program": "dft", "energy_above_hull_meV_per_atom": 1, "magnetic_order": "none"}, "notes_on_the_results": {"notes": ["The conductivity would be 11% higher without four-phonon scattering, and unchanged in the relaxation-time approximation.", "Our own correction for the longest sound waves, which phono3py's mesh samples poorly, gives 14% of the conductivity.", "The grains' walls are taken to scatter every phonon. The conductivity in grains includes 0.12 W/(m K) of tunnelling, which was calculated again with the walls' scattering added to the modes' widths. The values by axis within one grain include tunnelling.", "Tunnelling isn't calculated again for the mean values without four-phonon scattering and with one isotope of each element, but is held at 0.12 W/(m K).", "By the fitted force constants, the lowest optical mode at Γ is 81 cm⁻¹, moving the atoms mostly along c, with 62% of its kinetic energy on Sr and 22% on As; and the lowest mode of the waves that double the cell, at q = (1, 0, 1/2) ≡ (0, 1, 1/2), is 48 cm⁻¹, moving the atoms mostly along c, with 55% of its kinetic energy on Sr and 28% on As. A mode can be low because its atoms are heavy, so these shares needn't show which atom is held most loosely.", "A separate calculation of its harmonic spectrum, by frozen waves, found no imaginary mode at its own wavevectors."]}, "run_times": {"this_property": ["Drawing of randomly displaced supercells: 2 s on 4 vCPUs (AMD EPYC).", "r²SCAN+rVV10 single point, 146 runs: from 6 s (30 atoms, 8 k-points) to 33 s (50 atoms, 24 k-points) on 16 vCPUs, summing to 29 min.", "r²SCAN DFPT permittivity and Born charges with their ground state (10 atoms, 60 k-points, 200-point k-mesh for the density and further k-points of its own for the field's response): 61 s on 16 vCPUs (AMD EPYC).", "phono3py and FourPhonon, phonon Boltzmann transport with three-phonon scattering and randomly sampled four-phonon processes, after a fit of force constants to given forces (10 atoms, 810 three-phonon q-points): 5.0 min on 16 vCPUs (AMD EPYC).", "Together these used 9.3 vCPU-hours."]}}